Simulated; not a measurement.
{"property": "XPS core-level shifts at a defect", "host": "crystalline InGaZnO₄, with Ga and Zn ordered in rows", "formula": "InGaZnO4", "space_group": "P2/m", "defect": "Sn on a site of Ga", "symbol": "Sn_Ga(+1)", "charge": 1, "series": ["Core-level shifts of the host's atoms around a guest on a site of Ga in crystalline InGaZnO₄, with Ga and Zn ordered in rows"], "method": "Every value is calculated by DFT, and not measured, in the plane-wave PAW program VASP 6.6.1. The cell has 168 sites, on a lattice from r²SCAN in our DFT code, with one mean-value k-point, a cutoff of 410 eV, a finer grid for the density than usual and the PAW files Ga_d_GW, In_d, O, Sn_d and Zn. The start is the lowest state of this charge in an earlier search of many sites, shapes and spins, in r²SCAN and HSE06. Its relaxation is in the meta-GGA r²SCAN, as a closed shell. That state's bonds, charges and core levels are used to choose at most three atoms, within 5.5 Å of the defect. On that structure, r²SCAN, the screened hybrid HSE06 and the GGA PBEsol give each one's binding energy as the difference of two total energies (ΔSCF), without and with a whole core hole. Its electron leaves the cell, the valence electrons relax, and the atoms and the other core electrons are held. The hole has no spin, and there is no spin–orbit coupling. Such an energy holds a constant of the PAW file, so only its shift is given, from a reference in the same supercell. Our own code aligns each cell with the perfect one by its far atoms' core levels, and takes out the potential of a charged defect's images, as Kumagai and Oba's point charges (Phys. Rev. B 89, 195205) in the crystal's calculated static permittivity. Bader charges are from critic2, with the smooth valence density summed in the whole density's basins, so they can differ from all-electron ones. The warm-ups start from neutral atoms' density, which in a charged cell draws a harmless warning from VASP's mixer (BRMIX).", "definitions": "A positive shift is to a higher binding energy. It's that between two peaks of one sample, with one Fermi level, in the limit of few defects. A defect that moves the Fermi level also moves all the peaks together, which isn't counted. A charged defect's own potential is counted, with no screening by free carriers or by a nearby defect of the other sign. The initial-state part is from the Kohn–Sham core level in the ground state, and the screening part is the rest, which is negative where the electrons screen the hole better than at the reference. The final state is the one that an SCF with a closed shell reached, and there are no satellites, widths or intensities. Few atoms lie beside a dilute defect, so a shift doesn't show that its peak could be seen. A small v is a vacancy.", "lab_check": "This method missed its lab check, whose mark was a mean miss of 25%. On 36 shifts of a host's atom with one or two known bonds changed, r²SCAN's mean miss was 0.63 eV, or 56% of the measured shifts' mean size (59% in HSE06 and 52% in PBEsol). Of the 34 that were measured at 0.3 eV or more, it gave 33 the right sign and 1 almost no shift, but it gave the smaller shift of Si–H in silicon the wrong sign. All are lines of O, C, Si, Ge or As, so no metal's line was checked, and none was measured at a lone defect in a bulk crystal. They are of the same bond at a surface, at an interface or in a film, where its strain, screening and charge differ. Our shift was too large in 13 of the 14 where our defect was charged (mostly O–H), and too small in 15 of the 22 where it was neutral. On 6 shifts between two forms of a guest, mostly in heavily doped or implanted samples, r²SCAN's mean miss was 2.55 eV (89%), with every sign right. Most of that miss is from two shifts in SiO₂ between forms of opposite charge, which it made about 2.5 times too large.", "known_error": "In our tests in r²SCAN, a cell about twice as large moved 35 shifts at 16 charged defects by a mean 0.02 eV (1.5% of their mean size) and at most 0.08, and 12 shifts at 6 neutral ones by a mean 0.04 eV (6%) and at most 0.15, at a deep defect in silicon. A cutoff of 600 eV with harder PAW files for the light elements moved 20 shifts by a mean 0.01 eV (0.7%). Like atoms' core levels in the perfect cells differ by up to 0.04 eV, and mostly by under 0.01, so a shift of under 0.1 eV means little. Searching 61 defects again, with three times the random moves, found a lower state at 7 of their 183 stable charges (4%).", "notes": ["Sn's own line isn't given, as this defect is the reference for Sn's other forms in this crystal."], "lines": [{"line": "O 1s", "atom": "O4", "which": "the O whose bonds the defect changes most, or one of several such, which is on or near a site of its own, 2.0 Å from the nearest part of the defect", "neighbours_in_r²SCAN": "1 Ga at 1.91 Å, 1 Sn at 1.99 Å and 2 Zn at 2.01 to 2.39 Å", "Bader_charge_in_r²SCAN_e": -1.29, "against": "the line of O on the same kind of site in the perfect crystal", "shift_eV": {"r²SCAN": 0.74, "HSE06": 0.78, "PBEsol": 0.68}, "shift_from_the_mean_line_of_all_its_sites_eV": {"r²SCAN": 1.01, "HSE06": 1.05, "PBEsol": 0.94}, "agreement_between_methods": "The three methods agree on the sign. They span 0.10 eV, or 14% of their mean size.", "parts_in_r²SCAN_eV": {"initial_state": 0.8, "screening": -0.06}, "alignment_and_images_included_in_r²SCAN_eV": 0.36, "reference_sites_in_r²SCAN": [{"share": 0.25, "neighbours": "2 Ga at 1.88 to 2.15 Å and 2 Zn at 1.97 to 1.98 Å", "Bader_charge_e": -1.3, "shift_from_the_mean_eV": 0.07}, {"is_this_atom's": true, "share": 0.25, "neighbours": "2 Ga at 1.89 to 1.90 Å and 2 Zn at 1.99 to 2.34 Å", "Bader_charge_e": -1.3, "shift_from_the_mean_eV": 0.27}, {"share": 0.25, "neighbours": "1 Zn at 1.98 Å and 3 In at 2.15 to 2.17 Å", "Bader_charge_e": -1.28, "shift_from_the_mean_eV": -0.24}, {"share": 0.25, "neighbours": "1 Ga at 1.94 Å and 3 In at 2.21 to 2.23 Å", "Bader_charge_e": -1.3, "shift_from_the_mean_eV": -0.1}]}, {"line": "O 1s", "atom": "O6", "which": "of the O at and around the defect, the one with the largest initial-state shift, which is on or near a site of its own, 2.1 Å from the nearest part of the defect", "neighbours_in_r²SCAN": "1 Ga at 1.92 Å, 2 Zn at 2.04 Å and 1 Sn at 2.12 Å", "Bader_charge_in_r²SCAN_e": -1.3, "against": "the line of O on the same kind of site in the perfect crystal", "shift_eV": {"r²SCAN": 0.93, "HSE06": 0.97, "PBEsol": 0.87}, "shift_from_the_mean_line_of_all_its_sites_eV": {"r²SCAN": 1.01, "HSE06": 1.03, "PBEsol": 0.96}, "agreement_between_methods": "The three methods agree on the sign. They span 0.10 eV, or 11% of their mean size.", "parts_in_r²SCAN_eV": {"initial_state": 1.01, "screening": -0.08}, "alignment_and_images_included_in_r²SCAN_eV": 0.36, "reference_sites_in_r²SCAN": [{"is_this_atom's": true, "share": 0.25, "neighbours": "2 Ga at 1.88 to 2.15 Å and 2 Zn at 1.97 to 1.98 Å", "Bader_charge_e": -1.3, "shift_from_the_mean_eV": 0.07}, {"share": 0.25, "neighbours": "2 Ga at 1.89 to 1.90 Å and 2 Zn at 1.99 to 2.34 Å", "Bader_charge_e": -1.3, "shift_from_the_mean_eV": 0.27}, {"share": 0.25, "neighbours": "1 Zn at 1.98 Å and 3 In at 2.15 to 2.17 Å", "Bader_charge_e": -1.28, "shift_from_the_mean_eV": -0.24}, {"share": 0.25, "neighbours": "1 Ga at 1.94 Å and 3 In at 2.21 to 2.23 Å", "Bader_charge_e": -1.3, "shift_from_the_mean_eV": -0.1}]}, {"line": "Ga 2p", "atom": "Ga7", "which": "of the Ga at and around the defect, the one with the largest initial-state shift, which is on or near a site of its own, 3.2 Å from the nearest part of the defect", "neighbours_in_r²SCAN": "5 O at 1.88 to 2.25 Å", "Bader_charge_in_r²SCAN_e": 1.92, "against": "the line of Ga in the perfect crystal", "shift_eV": {"r²SCAN": 0.54, "HSE06": 0.55, "PBEsol": 0.51}, "agreement_between_methods": "The three methods agree on the sign. They span 0.04 eV, or 8% of their mean size.", "parts_in_r²SCAN_eV": {"initial_state": 0.54, "screening": 0.0}, "alignment_and_images_included_in_r²SCAN_eV": 0.35, "reference_sites_in_r²SCAN": [{"neighbours": "5 O at 1.88 to 2.15 Å", "Bader_charge_e": 1.93}]}], "structure_in_r²SCAN": {"shape": "One Sn lies on a 5-fold site of Ga, with 5 O at 1.97 to 2.12 Å.", "largest_force_eV_per_Å": 0.03, "triplet_above_the_closed_shell_at_this_structure_and_k_point_eV": 2.53, "nearest_and_most_shifted_atoms": {"columns": "atom, x, y and z (Å from the defect's middle), Bader charge (e), and initial-state shift (eV; Ga 2p, In 3d, O 1s and Zn 2p) from its own site in the perfect crystal, or for one of the defect's own atoms from its reference", "rows": ["Sn1 0.000 0.000 0.000 +2.44 –", "O2 1.694 0.979 -0.266 -1.29 +0.74", "O3 -1.702 1.011 -0.190 -1.29 +0.80", "O4 0.024 -1.980 -0.189 -1.29 +0.80", "O5 -0.011 -0.007 2.012 -1.30 +0.78", "O6 0.034 0.019 -2.124 -1.30 +1.01", "Ga7 1.662 0.961 -2.513 +1.92 +0.54", "Zn8 -1.726 0.955 -2.577 +1.33 +0.53", "Zn9 -0.032 -1.972 -2.577 +1.33 +0.53", "Ga10 1.684 -2.903 0.030 +1.93 +0.38", "Ga11 -1.671 2.912 0.027 +1.93 +0.38", "Zn12 3.369 -0.006 0.131 +1.33 +0.37", "Zn13 1.680 2.924 0.128 +1.33 +0.36", "Zn14 -3.395 -0.032 0.103 +1.33 +0.37", "Zn15 -1.724 -2.926 0.098 +1.33 +0.37", "In16 -1.683 0.961 3.148 +1.94 +0.33"]}, "primitive_cell_Å": ["6.6346 0.0248 0.0275", "-1.6479 2.8543 0.0000", "1.6985 0.9806 8.6074"], "supercell_matrix": [[-2, -3, 1], [0, 3, -1], [-1, -3, -1]], "nearest_image_Å": 13.2}, "run_times": ["r²SCAN relaxation in VASP, with core levels and a triplet's single point (168 atoms): 3,264 s on 16 vCPUs (AMD EPYC).", "r²SCAN relaxation of the perfect cell in VASP, with core levels (168 atoms): 1,183 s on 16 vCPUs (AMD EPYC).", "r²SCAN single point in VASP, and its Bader charges in critic2, 2 runs (168 atoms): 760 to 1,367 s each on 16 vCPUs (AMD EPYC).", "r²SCAN single points without a core hole and with each, in VASP, from a semilocal warm-up, 3 runs (168 atoms): 829 to 2,516 s each on 16 vCPUs (AMD EPYC, Intel Xeon).", "HSE06 single point without a core hole, in VASP, from a semilocal warm-up, 2 runs (168 atoms): 2,800 to 3,777 s each on 16 vCPUs (AMD EPYC, Intel Xeon).", "HSE06 single point with a core hole, in VASP, from a semilocal warm-up, 8 runs (168 atoms): 2,747 to 4,148 s each on 16 vCPUs (AMD EPYC, Intel Xeon).", "PBEsol single points without a core hole and with each, in VASP, from a semilocal warm-up, 3 runs (168 atoms): 487 to 3,202 s each on 16 vCPUs (AMD EPYC).", "PBEsol single point without a core hole, in VASP, from a semilocal warm-up (168 atoms): 293 s on 16 vCPUs (AMD EPYC)."]}